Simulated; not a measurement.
{"formula": "Ca3AuSi2", "space_group": "P2_1/c", "property": "electric field gradients and quadrupole couplings", "method": {"name": "r²SCAN", "program": "dft", "known_error": "These runs use's own PAW data, which differ from the ground state's."}, "notes": ["The gradients are for atoms at rest. Vzz is the tensor's principal value of largest size. A coupling is the size of eQVzz/h, for the isotope's tabulated quadrupole moment Q (Stone, IAEA, INDC(NDS)-0833, 2021). A site's number counts its element's sites in the structure's order.", "Spin–orbit coupling is left out, which can move the gradients at and beside Au. In our tests it moved some heavy elements' by next to nothing, and Bi's in Bi₂Se₃ by over half."], "caution": "Some of these results are doubtful; see the notes after them.", "values": {"sites": {"Ca1": {"Vzz_1e21_V_per_m2": -3.18, "asymmetry": 0.52, "isotope": "43Ca", "quadrupole_coupling_size_MHz": 3.14, "highest_NQR_line_MHz": 0.653}, "Ca2": {"Vzz_1e21_V_per_m2": -0.68, "asymmetry": 0.8, "isotope": "43Ca", "quadrupole_coupling_size_MHz": 0.667, "highest_NQR_line_MHz": 0.133}, "Ca3": {"Vzz_1e21_V_per_m2": 1.98, "asymmetry": 0.62, "isotope": "43Ca", "quadrupole_coupling_size_MHz": 1.95, "highest_NQR_line_MHz": 0.401}, "Au": {"Vzz_1e21_V_per_m2": -41.7, "asymmetry": 0.84, "Vzz_axis": "towards a neighbouring Si", "isotope": "197Au", "quadrupole_coupling_size_MHz": 552, "highest_NQR_line_MHz": 306}, "Si1": {"Vzz_1e21_V_per_m2": 3.36, "asymmetry": 0.72}, "Si2": {"Vzz_1e21_V_per_m2": 3.26, "asymmetry": 0.47}}}, "structure": {"cell": {"a": 5.853, "b": 10.808, "c": 9.933, "beta": 105.81}, "sites": [["Ca", "4e", 0.1672, 0.2321, 0.345], ["Ca", "4e", 0.2272, 0.6047, 0.9733], ["Ca", "4e", 0.3057, 0.5375, 0.608], ["Au", "4e", 0.3895, 0.7031, 0.2865], ["Si", "4e", 0.1575, 0.5088, 0.2803], ["Si", "4e", 0.3201, 0.131, 0.6299]], "relaxed_in": "r²SCAN", "starting_structure": "a calculated one from the Alexandria database"}, "ground_state": {"method": "r²SCAN", "program": "dft", "energy_above_hull_meV_per_atom": 80, "magnetic_order": "none"}, "notes_on_the_results": {"notes": ["By Löwdin's projections in the DFT code, Au's d orbitals hold 9.60 electrons, and dxy + dx²−y² − (dxz + dyz)/2 − dz² is +0.13, with z along the axis of Vzz. These counts move charge from anions to cations, so they compare only between sites with like neighbours, and to about 0.03 electron. A positive imbalance makes Vzz more positive, but uneven p orbitals, which aren't counted, often outweigh it.", "The gradient at Au is less sure than the known error says. Those of linear gold(I) were 11 to 38% too small, and those of square-planar gold(III) up to 1.9 mm/s off, most of all where the measured one is near zero.", "At Ca1, Ca2, Ca3, Si1 and Si2, a coarser mesh of k-points may change the gradient by up to a quarter, or by 0.04 × 10²¹ V/m² where it is small.", "Where the asymmetry is near 1, Vzz's sign and axis say little."]}, "run_times": {"this_property": ["r²SCAN single point with electric field gradients (24 atoms, 320 k-points): 66 s on 16 vCPUs (Intel Xeon).", "r²SCAN single point with electric field gradients on a coarser k-mesh as a check (24 atoms, 160 k-points): 3.6 min on 4 vCPUs (Intel Xeon).", "r²SCAN single point (24 atoms, 160 k-points): 61 s on 16 vCPUs (Intel Xeon).", "Together these used 48 vCPU-minutes."]}}